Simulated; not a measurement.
{"material": "A monolayer of PbSnSe₂ (Sn and Se above, Pb and Se below), of SnS's type", "series": ["Monolayers of SnS's type, with X and Se above, Pb and Se below: the element X changes", "Monolayers of SnS's type, with Sn and Se above, X and Se below: the element X changes", "Monolayers of SnS's type, with Sn and X above, Pb and X below: the element X changes", "Monolayers of SnS's type, with Sn and X above, Pb and Se below: the element X changes", "Monolayers of SnS's type, with Sn and Se above, Pb and X below: the element X changes"], "method": "Plane-wave PAW DFT in VASP, with static nuclei and a dipole correction, for a free-standing layer. It's relaxed in r²SCAN+rVV10 at 500 eV and 10×10 k-points, and everything is relaxed again in each of r²SCAN, PBEsol and LDA. In PBEsol, in which some of its forms have small gaps, the energies of its path and forms are instead from single points on those structures, with 20×20 k-points. The polar form's lattice is relaxed. HSE06 gives single points on the r²SCAN+rVV10 structures, at 350 eV and 8×8 k-points. Levels are generalised Kohn–Sham ones, on the mesh and the lines of symmetry, or for HSE06 on its mesh and at the main method's edges and valleys. Spin–orbit coupling is left out unless it's named, and starts with spin were tried in r²SCAN+rVV10. The layer's type of structure is assumed, and it may never have been made in that form. The polar form is tested by shaking it and relaxing it again without symmetry, in one cell. A reversal is the same in every cell, on the polar form's lattice. Its path is a climbing-image elastic band without symmetry, by way of the lowest of several forms that lie midway between the polarities. Any other of those that lies under that band's top gets a band too, and the lowest top, to within 1%, is the barrier. It's tested for a lower way beside it, by its curvatures or, if it's a midway form, by a shake. HSE06's barrier is only the highest of its energies at the summits and wells of r²SCAN+rVV10's path, and not its own saddle's. Real layers switch by nuclei and moving walls, so the barrier gives no coercive field or Curie temperature. The FFT grids are set by hand, so that compared runs share them, and VASP warns wherever one is under its accurate size.", "definitions": "The layer has two puckered planes, in a rectangular cell of 4 atoms. Its polar shift is the metals' along x (armchair), against the chalcogens that they face across the layer. The polarisation is the dipole per area, from Berry phases on the straight way from no shift, and the effective charge is a metal's share of that dipole over the shift. The potential's step is the electrostatic potential in the vacuum above less that below, and so is positive where the dipole points up. An electron's vacuum level is that much higher below than above. The barrier is the top of the path over the polar form, with that form's lattice held. A free lattice could instead turn its polar axis by way of the form with the shift along the diagonal, which lies far lower.", "known_errors": ["Against measurements, r²SCAN+rVV10's mean absolute error, as a share of their mean, is 0.4% for lattice constants (16 values; 8% in changes between like cases, with 15 of 16 the right way; mark met); 21% for polar displacements in the types of NbOI₂ and CuInP₂S₆ (8 values, mostly too low; 33% in changes between like cases, with 5 of 5 the right way; mark missed); 5% for the metals' pairing in NbOI₂'s type (3 values, mostly too high; 16% in changes between like cases, with 3 of 3 the right way; mark met); and it's right on whether one cell is polar, antipolar or centred for 17 of 17 compounds (mark met). The marks are our own, and were set beforehand. Nearly all those measurements are of bulk crystals, and some at room temperature. They don't include the lattices of SnS, SnSe, GeS or GeSe, on which the methods differ far more.", "Polarisations and barriers weren't checked against measurements. In an early sample of these monolayers, r²SCAN+rVV10's barriers differ from the RPA's by 4.6% (4 cases, mostly above, and 8% at worst). A barrier depends steeply on the lattice. Repeats with other shakes and four times the search found no lower form, and moved the relaxed barriers by up to 0.2 meV a cell in SnS, GeSe and In₂Se₃, and 2.5 meV (0.9%) in CuInP₂S₆.", "In an early sample, Quantum ESPRESSO differs from VASP by 0.1% (2 cases, mostly below, and 0.8% at worst) in the polarisation, and 3.0% (2 cases, and 47% at worst) in the barrier. Each such percentage is the sum of the differences' sizes over the sum of the values'. A later case can differ by more than the sample's worst.", "Band edges and gaps weren't checked against measurements. These methods' gaps, HSE06's included, are usually under a free layer's quasiparticle gap.", "That coupling would move an edge on those atoms by tenths of an eV, and usually narrow the gap."], "verdict": {"r²SCAN+rVV10": "The polar form is a local minimum.", "r²SCAN": "The polar form is a local minimum.", "PBEsol": "The polar form is a local minimum.", "methods_agree_on_whether_it_has_a_stable_polar_form": "no"}, "form_relaxed_from_a_polar_start": {"r²SCAN+rVV10": {"lattice_A": [4.403, 4.287], "thickness_A": 2.86}, "r²SCAN": {"lattice_A": [4.465, 4.295], "thickness_A": 2.86}, "PBEsol": {"lattice_A": [4.29, 4.282], "thickness_A": 2.77}, "r²SCAN+rVV10_bonds_A": ["Pb: 1 Se at 2.77, 2 Se at 2.98, 2 Se at 3.18", "Sn: 1 Se at 2.71, 2 Se at 2.86, 2 Se at 3.30"], "polarisation_pC_per_m": {"r²SCAN+rVV10": 187.0, "r²SCAN": 221.0, "PBEsol": 59.0, "HSE06": 184.0}, "effective_charge_e": {"r²SCAN+rVV10": 5.0, "r²SCAN": 4.8, "PBEsol": 5.5, "HSE06": 4.9}, "gap_eV": {"r²SCAN+rVV10": 1.359, "r²SCAN": 1.428, "PBEsol": 0.829, "HSE06": 1.568}, "valence_and_conduction_edges_against_the_vacuum_above_eV": {"r²SCAN+rVV10": [-4.758, -3.398], "r²SCAN": [-4.812, -3.384], "PBEsol": [-4.451, -3.622], "HSE06": [-4.866, -3.298]}, "their_places": {"r²SCAN+rVV10": ["0.83 of the way from Γ to X", "0.84 of the way from Γ to Y"], "HSE06": ["0.83 of the way from Γ to X", "0.84 of the way from Γ to Y"]}}, "other_forms'_energies_on_that_lattice_meV_per_cell": {"with the shift turned along y": {"r²SCAN+rVV10": 13.48, "r²SCAN": 27.05, "PBEsol": "relaxes to the polar form"}, "with the cell's two metals shifted opposite ways": {"r²SCAN+rVV10": "relaxes to the polar form", "r²SCAN": "relaxes to the polar form", "PBEsol": "relaxes to the polar form"}, "relaxed from a start with the two planes slid opposite ways, and the metals close together between the chalcogens": {"r²SCAN+rVV10": "relaxes to the polar form", "r²SCAN": "relaxes to the polar form", "PBEsol": "relaxes to the polar form"}}, "other_forms'_energies_on_their_own_lattices_meV_per_cell": {"with the shift along the diagonal": {"r²SCAN+rVV10": 4.22, "r²SCAN": 7.59, "PBEsol": 0.06}}, "reversal_with_the_lattice_held": {"barrier_meV_per_cell": {"r²SCAN+rVV10": 13.5, "r²SCAN": 27.07, "PBEsol": 0.2, "HSE06": 12.73}, "methods_agree_that_the_top_is_above_the_polar_form": "yes", "route": {"r²SCAN+rVV10": "Relaxed along its whole length. At its top the shift is turned along y.", "r²SCAN": "Relaxed along its whole length. At its top the shift is turned along y.", "PBEsol": "By the form with the shift turned along y, which is its top to within 0.5 meV."}, "r²SCAN+rVV10_path": {"distance_over_all_atoms_A": [0.0, 0.12, 0.21, 0.31, 0.37, 0.42, 0.47, 0.52, 0.58, 0.63], "energy_meV_per_cell": [0.0, 6.5, 11.8, 13.5, 13.1, 11.8, 9.0, 5.2, 1.5, 0.0], "bonds_at_the_top_A": ["Pb: 1 Se at 2.76, 2 Se at 3.02, 2 Se at 3.13", "Sn: 1 Se at 2.70, 2 Se at 2.91, 1 Se at 3.24, 1 Se at 3.25"], "largest_force_left_at_the_top_eV_per_A": 0.004}}, "other_forms_in_larger_cells": {"search": "The learned potential PET-MAD relaxed 96 shaken starts in cells of 1×1, 2×1, 1×2, 3×1 and 2×2, on the polar form's lattice. r²SCAN+rVV10 then roughly relaxed its lowest other forms, which can lead back to one that is listed above.", "r²SCAN+rVV10": [{"cell": "2×2", "energy_over_the_polar_form_meV_per_cell": 9.0, "space_group_within_0.1_A": "Cmm2", "thickness_A": 2.83}, {"cell": "2×2", "energy_over_the_polar_form_meV_per_cell": 3.0, "space_group_within_0.1_A": "P1", "thickness_A": 2.85}]}, "r²SCAN+rVV10_structure_relaxed_from_a_polar_start": {"cell_A": [[4.4032, 0.0, 0.0], [0.0, 4.2867, 0.0], [0.0, 0.0, 17.0]], "fractional_positions": {"Sn": "0.0820 0.0000 0.5841", "Pb": "0.5571 0.5000 0.4159", "Se": "0.5129 0.5000 0.5784; 0.0262 0.0000 0.4254"}}, "run_times": ["r²SCAN+rVV10 relaxation in VASP, 3 runs (4 atoms): 400 to 753 s each on 16 vCPUs (AMD EPYC, Intel Xeon).", "r²SCAN+rVV10 relaxation in VASP, 10 runs (4 atoms): 152 to 1,981 s each on 8 vCPUs (AMD EPYC, Intel Xeon).", "r²SCAN+rVV10 single point and bands in VASP (4 atoms): 149 s on 16 vCPUs (AMD EPYC).", "r²SCAN+rVV10 elastic band in VASP, 3 runs (4 atoms): 1,184 to 1,885 s each on 32 vCPUs (AMD EPYC).", "r²SCAN+rVV10 Berry phases in VASP (4 atoms): 494 s on 16 vCPUs (AMD EPYC).", "r²SCAN relaxation in VASP, 9 runs (4 atoms): 164 to 1,500 s each on 8 vCPUs (AMD EPYC, Intel Xeon).", "r²SCAN single point and bands in VASP (4 atoms): 118 s on 16 vCPUs (AMD EPYC).", "r²SCAN relaxation in VASP, 2 runs (4 atoms): 640 to 1,073 s each on 16 vCPUs (AMD EPYC).", "r²SCAN elastic band in VASP (4 atoms): 1,398 s on 32 vCPUs (AMD EPYC).", "r²SCAN Berry phases in VASP (4 atoms): 372 s on 16 vCPUs (AMD EPYC).", "PBEsol relaxation in VASP, 10 runs (4 atoms): 87 to 552 s each on 8 vCPUs (AMD EPYC, Intel Xeon).", "PBEsol single point and bands in VASP (4 atoms): 53 s on 16 vCPUs (Intel Xeon).", "PBEsol single point and bands with spin–orbit coupling in VASP (4 atoms): 150 s on 32 vCPUs (Intel Xeon).", "PBEsol elastic band in VASP (4 atoms): 384 s on 32 vCPUs (AMD EPYC).", "PBEsol Berry phases in VASP (4 atoms): 193 s on 16 vCPUs (Intel Xeon).", "PBEsol single points in VASP, 12 runs (4 atoms): 62 to 159 s each on 16 vCPUs (Intel Xeon).", "PBEsol single points in VASP (4 atoms): 55 s on 8 vCPUs (Intel Xeon).", "LDA relaxation in VASP, 7 runs (4 atoms): 55 to 736 s each on 8 vCPUs (AMD EPYC, Intel Xeon).", "LDA single point and bands in VASP (4 atoms): 49 s on 16 vCPUs (Intel Xeon).", "HSE06 single point in VASP, 3 runs (4 atoms): 642 to 1,075 s each on 32 vCPUs (AMD EPYC).", "r²SCAN+rVV10 single points with spin in VASP (4 atoms): 589 s on 16 vCPUs (AMD EPYC).", "r²SCAN+rVV10 single points with spin in VASP (4 atoms): 451 s on 8 vCPUs (AMD EPYC).", "HSE06 Berry phases in VASP (4 atoms): 1,206 s on 16 vCPUs (AMD EPYC).", "a search for other forms with the learned potential PET-MAD (16 atoms): 59 s on 16 vCPUs (AMD EPYC).", "r²SCAN+rVV10 relaxation in VASP, 2 runs (16 atoms): 446 to 657 s each on 32 vCPUs (AMD EPYC).", "r²SCAN+rVV10 single points in VASP (16 atoms): 267 s on 16 vCPUs (AMD EPYC)."]}